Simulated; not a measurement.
{"case": "Bi in place of Si at the interface of PtSi(110) on Si(111)", "method": "The results below are calculated by density functional theory, and not measured. Each follows the name of its functional. The learned potential PET-MAD relaxed 291 starting structures. From its lowest, undistorted sites and displacements of the best, r²SCAN in our DFT code (PAW, 500 eV, Gaussian smearing of 0.1 eV) relaxed 28 to 0.02 eV/Å on a shifted 3×2 k-mesh, and gave the listed sites' values on 6×4. The slab has a dipole correction. Its two ends are held, at the distance that PET-MAD's relaxation or else the clean cell gave, unless r²SCAN's stress across it was over 0.3 GPa and so reset that. HSE06, also in our DFT code, ran on the whole cell at r²SCAN's structures. Its value is its difference from r²SCAN on 3×2, added to r²SCAN's. Taking that on 2×1 instead moves the energies and shifts that are given by up to 0.01 eV. For 1 of HSE06's sites our DFT code warned that a state with a gap or unpaired electrons might lie lower, which wasn't pursued. Band edges are the bulk crystal's in the same functional, placed in the cell by the potential at its atoms. For the lower density, only each region's lowest site, and any undistorted rival of a distorted one, were relaxed again by r²SCAN in a wider cell, with spin where they had it and values on 3×3. The meshes leave a change of under about 0.03 eV between the densities unresolved. A site has spin only where a moment is given. Nothing has spin–orbit coupling.", "check_against_measurements": "This method failed its check against measurements: r²SCAN missed 14 segregation and partition energies at silicides and germanides by 0.46 eV (root mean square), against 0.28 eV for guessing zero, though nearly all of those rest on one study each and about half weren't at equilibrium. Its shifts at the lowest site missed 22 measured changes in the effective barrier, mostly at unknown densities of dopant, by 0.26 eV, against 0.29 eV for guessing no change, and had the right sign for only 11 of the 15 that were 0.1 eV or more. No measurement tested the segregation energy from the semiconductor's interior, which site is lowest, the barriers themselves, or any value in HSE06 or at the lower density.", "numerical_checks": "In 24 cases at contacts, r²SCAN single points in VASP came within 0.08 eV of our DFT code's for one segregation energy each and any shift, and a finer k-mesh moved those by up to 0.04 eV. A longer search found no lower site for that energy but for a form of Se in Si that only a dense sheet can take. A slab thinner by a fifth moved four dopants' energies at one contact by up to 0.07 eV from the semiconductor's interior and 0.13 eV from the metal's.", "limits": "This is one ordered interface at 0 K, with one dopant atom in each cell. It has no steps, dislocations, vacancies, clusters or second phases, which can dominate a real sample, and nothing tests whether so much of the dopant would dissolve.", "interface": "Calculated figures here are r²SCAN's, unless another method is named. PtSi (MnP type, space group Pnma, with a = 5.61, b = 3.61 and c = 5.95 Å before straining) is laid with its (110) face on Si(111), and its [0 0 1] direction along the semiconductor's [1 0 −1]. The semiconductor has r²SCAN's own lattice, and the contact is strained to fit it, by −2.9% along that direction and −0.1% across it. That leaves it under a mean compression of 2.8 GPa, which a relaxed film lacks. That stress raises a dopant's energy inside the contact by about 0.09 eV for each 5 Å³ that it adds, and does the opposite for one that shrinks the crystal. This orientation was picked because it fits a small cell, and needn't be the one in which a real film grows. Inside the contact, atoms have relaxed 0.09 Å (root mean square) off the strained crystal's sites. The Si ends in a plane of 6 Si. The next plane has 6 Si, and the one over it 5 Pt. At the interface, 3 Si and 1 Pt lie off the contact's own sites, and are counted with it. The bonds from the semiconductor to the contact, up to 1.2 times the sum of the covalent radii, are 6 Si–Si of 2.29 to 2.46 Å. The contact lacks 1 Pt, whose site 3.7 Å over the boundary is empty. The slab has 29 Å of the semiconductor under 16 Å of the contact. The contact's far face is held on the strained crystal's sites, and is bare. Hydrogen closes every bond of the semiconductor's far face. The learned potential PET-MAD searched over where each crystal ends and how the two lie, with single atoms of Pt and Si added or removed, and r²SCAN relaxed 10 of its lowest structures. The lowest of those was taken. Short anneals with that potential then found no lower arrangement of the same atoms, and in r²SCAN another is only 0.17 eV higher. The search may have missed a lower structure, and kept only abrupt ones, so any mixing or further reaction of the two crystals is left out. The structure wasn't compared with a measured one.", "definitions": "The segregation energy is that of the cell with Bi on the lowest site found at the interface, less that with it on the lowest found in one side's interior, both in place of Si. It is negative where the dopant prefers the interface, which reaches from about 4.6 Å under the boundary to 3.6 Å over it. The boundary is the height at which Si, below, meets PtSi. The energies in sites count from that lowest site at the interface. Every cell is neutral and has one dopant, so in an interior too the dopants form a sheet. Its carriers can pass to the other side, 1 to 2 nm away, so that reference isn't a bulk crystal's at a set Fermi level. The shift is the doped cell's barrier for electrons less the clean cell's, from the electrostatic potential at the deep atoms of each side, so that it includes any band bending in the first 1 to 2 nm. The barrier for holes changes by as much the other way. A barrier lies between the Fermi level and a band edge of bulk Si, and is negative where the Fermi level is in that band. Bi was also tried in place of Pt or as an interstitial, with DFT only where the potential put that near the lowest. Sites that replace different atoms are compared at the chemical potentials that the crystals Si and PtSi set.", "warnings": ["Some of these results are doubtful; see the notes after them."], "dopant_density_in_1e14_per_cm2": 1.3, "segregation_energy_eV": {"from the interior of Si": {"r2SCAN": -1.46, "HSE06": -1.5}, "from the interior of PtSi": {"r2SCAN": -2.07, "HSE06": -2.07}}, "electron_barrier_shift_eV": {"r2SCAN": -0.03, "HSE06": -0.05}, "lowest_site_at_the_interface": {"relaxed_in": "r2SCAN", "place": "the first atomic layer of PtSi", "sort": "in place of Si", "height_over_the_boundary_A": 1.1, "neighbours": "3 Si at 2.69 to 3.01 Å and 3 Pt at 2.92 to 3.07 Å", "replaces_atom": 126, "moved_off_that_site_A": 0.4}, "partition_energy_eV": {"inside PtSi less inside Si": {"r2SCAN": 0.61, "HSE06": 0.56}}, "barriers_eV": {"r2SCAN": {"clean": {"for electrons": 0.39, "for holes": 0.38}, "doped": {"for electrons": 0.36, "for holes": 0.41}}, "HSE06": {"clean": {"for electrons": 0.56, "for holes": 0.59}, "doped": {"for electrons": 0.51, "for holes": 0.64}}}, "at_a_lower_density_in_r2SCAN": {"dopant_density_in_1e14_per_cm2": 0.65, "segregation_energy_eV": {"from the interior of Si": -1.37, "from the interior of PtSi": -2.07}, "electron_barrier_shift_eV": -0.03, "neighbours_at_the_interface": "3 Si at 2.68 to 3.00 Å and 3 Pt at 2.88 to 3.04 Å"}, "sites": [{"relaxed_in": "r2SCAN", "place": "the interior of Si", "sort": "in place of Si", "height_over_the_boundary_A": -14.5, "neighbours": "4 Si at 2.63 to 2.64 Å", "replaces_atom": 52, "counts_as_the_interface": false, "energy_eV": {"r2SCAN": 1.46, "HSE06": 1.5}, "raises_the_upper_ends_levels_against_the_lowers_by_eV": {"r2SCAN": 0.42}}, {"relaxed_in": "r2SCAN", "place": "the sixth atomic layer of Si", "sort": "in place of Si", "height_over_the_boundary_A": -8.2, "neighbours": "4 Si at 2.64 to 2.65 Å", "replaces_atom": 89, "counts_as_the_interface": false, "energy_eV": {"r2SCAN": 1.36}, "raises_the_upper_ends_levels_against_the_lowers_by_eV": {"r2SCAN": 0.38}}, {"relaxed_in": "r2SCAN", "place": "the third atomic layer of Si", "sort": "in place of Si", "height_over_the_boundary_A": -4.1, "neighbours": "4 Si at 2.64 to 2.71 Å", "replaces_atom": 114, "counts_as_the_interface": true, "energy_eV": {"r2SCAN": 1.08, "HSE06": 1.09}, "electron_barrier_shift_eV": {"r2SCAN": -0.38, "HSE06": -0.54}}, {"relaxed_in": "r2SCAN", "place": "the first atomic layer of Si", "sort": "in place of Si", "height_over_the_boundary_A": -0.9, "neighbours": "4 Si at 2.65 to 2.77 Å", "replaces_atom": 125, "counts_as_the_interface": true, "energy_eV": {"r2SCAN": 0.65}, "electron_barrier_shift_eV": {"r2SCAN": -0.28}}, {"relaxed_in": "r2SCAN", "place": "the first atomic layer of PtSi", "sort": "in place of Si", "height_over_the_boundary_A": 0.9, "neighbours": "4 Si at 2.63 to 2.88 Å and 2 Pt at 2.78 to 3.06 Å", "replaces_atom": 123, "largest_move_of_another_atom_A": 0.8, "counts_as_the_interface": true, "energy_eV": {"r2SCAN": 0.68}, "electron_barrier_shift_eV": {"r2SCAN": -0.12}}, {"relaxed_in": "r2SCAN", "place": "the first atomic layer of PtSi", "sort": "in place of Si", "height_over_the_boundary_A": 1.0, "neighbours": "2 Si at 2.68 to 3.03 Å and 3 Pt at 2.81 to 2.94 Å", "replaces_atom": 117, "moved_off_that_site_A": 1.0, "counts_as_the_interface": true, "energy_eV": {"r2SCAN": 0.32}, "electron_barrier_shift_eV": {"r2SCAN": 0.02}}, {"relaxed_in": "r2SCAN", "place": "the first atomic layer of PtSi", "sort": "in place of Si", "height_over_the_boundary_A": 1.1, "neighbours": "3 Si at 2.69 to 3.01 Å and 3 Pt at 2.92 to 3.07 Å", "replaces_atom": 126, "moved_off_that_site_A": 0.4, "counts_as_the_interface": true, "energy_eV": {"r2SCAN": 0.0, "HSE06": 0.0}, "electron_barrier_shift_eV": {"r2SCAN": -0.03, "HSE06": -0.05}}, {"relaxed_in": "r2SCAN", "place": "the interior of PtSi", "sort": "in place of Si", "height_over_the_boundary_A": 7.3, "neighbours": "6 Pt at 2.69 to 2.94 Å and 1 Si at 2.94 Å", "replaces_atom": 145, "counts_as_the_interface": false, "energy_eV": {"r2SCAN": 2.07, "HSE06": 2.07}}], "change_in_an_electrons_potential_energy": {"about": "In r²SCAN, with the dopant on that lowest site: the median over the other atoms in slices of 4 Å, against the deep atoms of Si.", "height_over_the_boundary_A": [-30, -27, -23, -18, -14, -10, -6, -2, 2, 6, 10, 14, 16], "eV": [0.0, 0.0, 0.0, 0.0, 0.0, 0.0, 0.0, -0.04, 0.0, 0.02, 0.03, 0.03, 0.04]}, "structures": {"about": "Cartesian positions in Å, both relaxed in r²SCAN. The doped one has the lowest site at the interface, and began from PET-MAD's relaxed structure. Atoms count from 1.", "cell": [[0.0, 6.6678, 0.0], [-11.5489, 0.0, 0.0], [0.0, 0.0, 61.2814]], "boundary_z": 38.18, "held_atoms": [1, 2, 8, 9, 15, 16, 22, 23, 29, 30, 36, 37, 43, 44, 45, 46, 47, 48, 179, 180, 181, 182, 183, 184, 185, 203, 204, 205, 206, 207, 208, 209], "clean": ["Si -3.852 2.207 7.995", "Si -1.927 3.318 8.755", "Si -1.927 3.312 11.110", "Si -0.002 4.423 11.896", "Si -0.003 4.419 14.253", "Si -9.627 5.529 15.039", "Si -9.627 5.525 17.397", "Si -5.777 5.540 7.995", "Si -3.852 6.652 8.755", "Si -3.852 6.646 11.109", "Si -1.927 1.089 11.896", "Si -1.927 1.085 14.253", "Si -0.003 2.195 15.039", "Si -0.003 2.191 17.397", "Si -0.002 2.207 7.995", "Si -9.627 3.318 8.755", "Si -9.627 3.312 11.110", "Si -7.702 4.423 11.896", "Si -7.702 4.419 14.253", "Si -5.777 5.529 15.039", "Si -5.777 5.525 17.396", "Si -1.927 5.540 7.995", "Si -0.002 6.652 8.755", "Si -0.002 6.646 11.110", "Si -9.627 1.089 11.896", "Si -9.627 1.085 14.253", "Si -7.702 2.195 15.039", "Si -7.702 2.191 17.397", "Si -7.702 2.207 7.995", "Si -5.777 3.318 8.755", "Si -5.777 3.312 11.109", "Si -3.852 4.423 11.896", "Si -3.852 4.419 14.253", "Si -1.927 5.529 15.039", "Si -1.928 5.524 17.397", "Si -9.627 5.540 7.995", "Si -7.702 6.652 8.755", "Si -7.702 6.646 11.109", "Si -5.777 1.089 11.896", "Si -5.777 1.085 14.253", "Si -3.852 2.195 15.040", "Si -3.852 2.191 17.397", "H -3.852 2.207 6.500", "H -5.777 5.540 6.500", "H -0.002 2.207 6.500", "H -1.927 5.540 6.500", "H -7.702 2.207 6.500", "H -9.627 5.540 6.500", "Si -7.702 6.635 18.183", "Si -7.702 6.631 20.540", "Si -5.777 1.074 21.326", "Si -5.777 1.070 23.684", "Si -3.851 2.179 24.472", "Si -3.851 2.175 26.831", "Si -1.925 3.284 27.621", "Si -1.924 3.279 29.981", "Si 0.004 4.394 30.771", "Si -11.539 4.393 33.133", "Si -9.615 5.519 33.952", "Si -9.627 3.301 18.183", "Si -9.627 3.297 20.540", "Si -7.703 4.408 21.327", "Si -7.704 4.404 23.685", "Si -5.777 5.514 24.467", "Si -5.777 5.509 26.823", "Si -3.851 6.616 27.610", "Si -3.850 6.608 29.966", "Si -1.942 1.057 30.776", "Si -1.953 1.049 33.141", "Si 0.000 2.147 33.860", "Si -3.852 6.635 18.182", "Si -3.853 6.630 20.540", "Si -1.928 1.072 21.326", "Si -1.929 1.067 23.684", "Si -0.005 2.177 24.469", "Si -0.006 2.171 26.826", "Si -9.632 3.282 27.608", "Si -9.634 3.276 29.962", "Si -7.717 4.388 30.742", "Si -7.726 4.386 33.095", "Si -5.800 5.490 33.830", "Si -5.777 3.302 18.183", "Si -5.777 3.298 20.541", "Si -3.852 4.407 21.327", "Si -3.851 4.403 23.685", "Si -1.926 5.512 24.473", "Si -1.924 5.507 26.831", "Si -0.005 6.621 27.628", "Si -0.005 6.619 29.991", "Si -9.616 1.056 30.761", "Si -9.601 1.056 33.121", "Si -7.660 2.169 33.891", "Si -0.003 6.635 18.183", "Si -0.003 6.630 20.540", "Si -9.628 1.073 21.326", "Si -9.628 1.068 23.683", "Si -7.704 2.179 24.467", "Si -7.705 2.174 26.823", "Si -5.781 3.285 27.606", "Si -5.785 3.281 29.960", "Si -3.858 4.380 30.748", "Si -3.864 4.368 33.101", "Si -1.943 5.473 33.883", "Si -1.927 3.301 18.183", "Si -1.927 3.296 20.541", "Si -0.003 4.407 21.327", "Si -0.002 4.402 23.685", "Si -9.629 5.514 24.474", "Si -9.629 5.510 26.834", "Si -7.700 6.620 27.612", "Si -7.696 6.616 29.969", "Si -5.766 1.061 30.747", "Si -5.752 1.060 33.101", "Si -3.867 2.178 33.982", "Si -9.608 5.521 36.344", "Si -7.639 -0.007 37.115", "Si -6.951 -0.052 39.418", "Si -0.013 2.095 36.195", "Si -9.594 3.217 36.851", "Si -9.608 3.187 39.135", "Si -5.817 5.487 36.163", "Si -3.903 6.565 36.942", "Si -4.335 6.084 39.184", "Si -7.605 2.176 36.253", "Si -5.792 3.370 37.217", "Si -5.982 4.201 39.527", "Si -1.959 5.430 36.228", "Si -0.075 6.554 37.040", "Si -0.489 6.509 39.362", "Si -3.883 2.185 36.387", "Si -1.878 3.214 37.075", "Si -1.465 3.092 39.383", "Pt -2.300 5.265 40.411", "Pt -11.103 1.701 40.481", "Pt -11.180 4.496 40.274", "Pt -1.723 0.755 42.190", "Si -10.027 6.392 41.382", "Si -0.925 4.777 42.452", "Si -3.075 2.366 40.935", "Pt -2.536 3.163 43.430", "Pt -11.073 6.275 43.600", "Pt -10.482 2.125 44.845", "Pt -1.793 5.397 45.136", "Si -9.821 4.526 44.544", "Si -1.192 2.918 45.481", "Si -3.062 0.546 44.104", "Si -0.095 2.467 42.759", "Pt -8.281 4.800 40.372", "Pt -5.227 1.336 40.470", "Pt -4.718 3.984 41.656", "Pt -7.609 0.552 41.910", "Si -3.901 6.458 41.647", "Si -6.941 4.788 42.402", "Si -8.968 2.427 41.285", "Pt -8.206 3.086 43.467", "Pt -5.358 6.225 43.523", "Pt -4.724 2.067 44.913", "Pt -7.555 5.384 45.150", "Si -4.067 4.538 44.557", "Si -6.956 2.919 45.561", "Si -8.841 0.473 44.016", "Si -5.951 2.148 42.805", "Pt -2.478 1.158 46.547", "Pt -11.125 4.328 46.629", "Pt -10.481 0.140 48.031", "Pt -1.800 3.454 48.199", "Si -9.838 2.607 47.628", "Si -1.174 0.973 48.625", "Si -3.079 5.241 47.151", "Si -0.178 0.328 45.985", "Pt -2.472 5.855 49.625", "Pt -11.104 2.452 49.676", "Pt -10.495 4.821 51.179", "Pt -1.780 1.503 51.172", "Si -9.821 0.681 50.695", "Si -1.231 5.729 51.818", "Si -3.085 3.313 50.243", "Si -0.193 5.005 49.117", "Pt -2.461 3.920 52.719", "Pt -11.122 0.528 52.673", "Pt -10.461 2.881 54.221", "Pt -1.799 6.273 54.267", "Si -9.849 5.413 53.706", "Si -1.187 3.741 54.781", "Si -3.072 1.388 53.234", "Si -0.204 3.002 52.306", "Pt -8.269 1.156 46.547", "Pt -5.337 4.373 46.639", "Pt -4.711 0.131 48.035", "Pt -7.574 3.476 48.182", "Si -4.054 2.616 47.614", "Si -6.973 0.978 48.618", "Si -8.885 5.240 47.133", "Si -5.983 0.302 45.994", "Pt -8.251 5.853 49.632", "Pt -5.331 2.438 49.654", "Pt -4.718 4.812 51.173", "Pt -7.555 1.508 51.166", "Si -4.046 0.677 50.688", "Si -7.005 5.729 51.817", "Si -8.861 3.320 50.239", "Si -5.976 5.006 49.134", "Pt -8.235 3.920 52.719", "Pt -5.348 0.528 52.673", "Pt -4.686 2.881 54.221", "Pt -7.574 6.273 54.267", "Si -4.074 5.413 53.706", "Si -6.962 3.741 54.781", "Si -8.847 1.388 53.234", "Si -5.978 3.001 52.304"], "doped": ["Si -3.852 2.207 7.823", "Si -1.927 3.318 8.583", "Si -1.933 3.309 10.938", "Si -0.009 4.419 11.724", "Si -0.014 4.411 14.081", "Si -9.639 5.521 14.867", "Si -9.644 5.513 17.224", "Si -5.777 5.540 7.823", "Si -3.852 6.652 8.582", "Si -3.858 6.643 10.937", "Si -1.934 1.085 11.724", "Si -1.939 1.077 14.080", "Si -0.015 2.187 14.866", "Si -0.020 2.179 17.224", "Si -0.002 2.207 7.823", "Si -9.626 3.318 8.583", "Si -9.633 3.309 10.938", "Si -7.709 4.419 11.724", "Si -7.714 4.411 14.081", "Si -5.789 5.521 14.866", "Si -5.795 5.513 17.223", "Si -1.927 5.540 7.823", "Si -0.002 6.652 8.583", "Si -0.008 6.643 10.937", "Si -9.633 1.085 11.724", "Si -9.638 1.077 14.080", "Si -7.714 2.187 14.866", "Si -7.719 2.179 17.223", "Si -7.702 2.207 7.823", "Si -5.777 3.318 8.583", "Si -5.783 3.309 10.937", "Si -3.859 4.419 11.724", "Si -3.864 4.411 14.080", "Si -1.940 5.521 14.866", "Si -1.945 5.513 17.224", "Si -9.626 5.540 7.823", "Si -7.702 6.652 8.582", "Si -7.708 6.643 10.937", "Si -5.784 1.085 11.724", "Si -5.789 1.077 14.080", "Si -3.865 2.187 14.866", "Si -3.870 2.179 17.223", "H -3.852 2.207 6.328", "H -5.777 5.540 6.328", "H -0.002 2.207 6.328", "H -1.927 5.540 6.328", "H -7.701 2.207 6.328", "H -9.626 5.540 6.328", "Si -7.720 6.623 18.010", "Si -7.725 6.616 20.367", "Si -5.800 1.059 21.153", "Si -5.805 1.054 23.510", "Si -3.880 2.161 24.301", "Si -3.884 2.156 26.661", "Si -1.957 3.261 27.452", "Si -1.958 3.252 29.815", "Si -0.033 4.363 30.614", "Si -11.578 4.355 32.986", "Si -9.663 5.488 33.814", "Si -9.645 3.289 18.009", "Si -9.650 3.281 20.366", "Si -7.726 4.392 21.152", "Si -7.731 4.385 23.510", "Si -5.806 5.497 24.292", "Si -5.811 5.493 26.648", "Si -3.882 6.595 27.436", "Si -3.884 6.587 29.792", "Si -1.965 1.024 30.598", "Si -1.967 1.008 32.962", "Si -0.044 2.119 33.747", "Si -3.870 6.623 18.009", "Si -3.876 6.615 20.367", "Si -1.952 1.057 21.153", "Si -1.957 1.049 23.511", "Si -0.034 2.158 24.297", "Si -0.039 2.148 26.654", "Si -9.667 3.260 27.438", "Si -9.675 3.249 29.794", "Si -7.761 4.367 30.577", "Si -7.775 4.363 32.935", "Si -5.842 5.501 33.623", "Si -5.795 3.289 18.009", "Si -5.800 3.282 20.366", "Si -3.876 4.391 21.152", "Si -3.881 4.384 23.509", "Si -1.956 5.491 24.295", "Si -1.961 5.481 26.652", "Si -0.041 6.591 27.441", "Si -0.046 6.579 29.800", "Si -9.675 1.022 30.577", "Si -9.681 1.010 32.933", "Si -7.747 2.118 33.666", "Si -0.021 6.623 18.010", "Si -0.026 6.615 20.367", "Si -9.651 1.057 21.153", "Si -9.656 1.050 23.510", "Si -7.733 2.161 24.295", "Si -7.739 2.154 26.652", "Si -5.815 3.271 27.431", "Si -5.823 3.271 29.784", "Si -3.892 4.361 30.579", "Si -3.899 4.351 32.936", "Si -1.976 5.440 33.739", "Si -1.945 3.289 18.010", "Si -1.951 3.281 20.367", "Si -0.026 4.391 21.152", "Si -0.031 4.382 23.510", "Si -9.657 5.493 24.297", "Si -9.662 5.485 26.655", "Si -7.737 6.598 27.438", "Si -7.742 6.592 29.795", "Si -5.807 1.048 30.549", "Si -5.801 1.055 32.892", "Si -3.881 2.137 33.757", "Si -9.659 5.491 36.222", "Si -7.687 -0.048 37.002", "Si -7.105 -0.036 39.385", "Si -0.060 2.076 36.110", "Si -9.633 3.196 36.782", "Si -9.606 3.201 39.096", "Si -5.866 5.513 35.946", "Si -3.938 6.524 36.796", "Si -4.230 6.139 39.080", "Si -7.732 2.091 36.007", "Si -5.854 3.295 36.642", "Bi -5.934 3.862 39.272", "Si -1.992 5.393 36.096", "Si -0.125 6.526 36.948", "Si -0.539 6.490 39.289", "Si -3.878 2.121 36.139", "Si -1.941 3.185 36.990", "Si -1.558 3.074 39.346", "Pt -2.338 5.264 40.404", "Pt -11.184 1.684 40.427", "Pt -11.253 4.462 40.184", "Pt -1.766 0.778 42.181", "Si -10.121 6.383 41.351", "Si -0.904 4.775 42.417", "Si -3.165 2.397 40.977", "Pt -2.424 3.144 43.540", "Pt -11.102 6.297 43.575", "Pt -10.457 2.129 44.847", "Pt -1.800 5.424 45.141", "Si -9.835 4.544 44.525", "Si -1.152 2.903 45.554", "Si -3.054 0.566 44.124", "Si -0.083 2.448 42.758", "Pt -8.410 4.885 40.488", "Pt -5.275 1.244 40.382", "Pt -4.589 4.036 42.027", "Pt -7.618 0.612 41.921", "Si -3.928 6.475 41.643", "Si -6.907 4.837 42.414", "Si -9.042 2.407 41.234", "Pt -8.224 3.119 43.408", "Pt -5.370 6.338 43.564", "Pt -4.714 2.070 44.981", "Pt -7.572 5.401 45.121", "Si -4.063 4.555 44.521", "Si -6.979 2.931 45.514", "Si -8.856 0.486 43.999", "Si -5.950 2.167 42.819", "Pt -2.468 1.140 46.589", "Pt -11.121 4.361 46.631", "Pt -10.473 0.150 48.046", "Pt -1.798 3.465 48.186", "Si -9.832 2.624 47.613", "Si -1.172 0.965 48.647", "Si -3.083 5.242 47.150", "Si -0.162 0.330 45.988", "Pt -2.474 5.852 49.650", "Pt -11.103 2.460 49.663", "Pt -10.495 4.817 51.179", "Pt -1.780 1.514 51.169", "Si -9.819 0.693 50.696", "Si -1.229 5.728 51.821", "Si -3.088 3.318 50.236", "Si -0.197 5.012 49.122", "Pt -2.461 3.920 52.719", "Pt -11.122 0.528 52.674", "Pt -10.461 2.881 54.221", "Pt -1.799 6.273 54.267", "Si -9.849 5.413 53.706", "Si -1.187 3.741 54.781", "Si -3.072 1.388 53.234", "Si -0.204 3.007 52.306", "Pt -8.262 1.166 46.540", "Pt -5.347 4.381 46.601", "Pt -4.709 0.103 48.066", "Pt -7.574 3.483 48.169", "Si -4.059 2.620 47.592", "Si -6.974 0.980 48.614", "Si -8.875 5.259 47.128", "Si -5.991 0.291 46.033", "Pt -8.253 5.861 49.642", "Pt -5.333 2.452 49.624", "Pt -4.720 4.804 51.186", "Pt -7.550 1.521 51.163", "Si -4.051 0.690 50.686", "Si -7.006 5.731 51.818", "Si -8.857 3.329 50.230", "Si -5.986 4.998 49.148", "Pt -8.235 3.920 52.719", "Pt -5.348 0.528 52.674", "Pt -4.686 2.881 54.221", "Pt -7.573 6.273 54.267", "Si -4.074 5.413 53.706", "Si -6.962 3.741 54.781", "Si -8.847 1.388 53.234", "Si -5.978 3.004 52.310"]}, "notes_on_the_results": {"warnings": ["On some of the other sites r²SCAN's Fermi level reaches a band edge, which limits their shifts."]}, "run_times": ["r²SCAN relaxation in our DFT code, 34 runs (210 atoms): 168 to 655 s each on 16 vCPUs (AMD EPYC, Intel Xeon).", "search of the dopant's sites with the learned potential PET-MAD (210 atoms): 1,093 s on 16 vCPUs (AMD EPYC).", "r²SCAN single point in our DFT code, 24 runs (2 to 210 atoms): 3 to 698 s each on 16 vCPUs (AMD EPYC).", "HSE06 single point in our DFT code, 5 runs (210 atoms): 335 to 430 s each on 32 vCPUs (AMD EPYC).", "HSE06 single point in our DFT code, 5 runs (210 atoms): 144 to 294 s each on 16 vCPUs (AMD EPYC).", "r²SCAN relaxation in our DFT code, 5 runs (420 atoms): 538 to 914 s each on 32 vCPUs (AMD EPYC).", "r²SCAN single point in our DFT code, 5 runs (420 atoms): 412 to 628 s each on 32 vCPUs (AMD EPYC).", "r²SCAN band edges of a bulk crystal in our DFT code, 2 runs (2 atoms): 5 s each on 16 vCPUs (AMD EPYC).", "HSE06 band edges of a bulk crystal in our DFT code (2 atoms): 7 s on 16 vCPUs (AMD EPYC)."]}